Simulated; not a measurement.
{"formula": "Y2CoIn8", "space_group": "P4/mmm", "property": "a calculation that gave no result", "of": {"calculation": "the vibrations' shifts with pressure"}, "method": {"name": "the vibrations' shifts with pressure, for the crystal as relaxed in r²SCAN", "program": "dft"}, "caution": "The crystal's structure or ground state is in some doubt; see the notes after the results.", "structure": {"cell": {"a": 4.566, "c": 12.095}, "sites": [["Y", "2g", 0, 0, 0.3067], ["Co", "1a", 0, 0, 0], ["In", "2e", 0, 0.5, 0.5], ["In", "2h", 0.5, 0.5, 0.3061], ["In", "4i", 0, 0.5, 0.1184]], "relaxed_in": "r²SCAN", "starting_structure": "a calculated one from the Materials Project"}, "ground_state": {"method": "r²SCAN", "program": "dft", "energy_above_hull_meV_per_atom": 0, "magnetic_order": "antiferromagnetic", "kind_of_order_is_decided_in_this_method": false}, "notes_on_the_results": {"notes": ["No shifts with pressure are given, since the moments end in another state, even with no strain.", "The remaining notes are on the crystal's structure and ground state.", "The magnetic order is undecided, since the lowest states are too close to rank with confidence. Only some starts reach its moments, and DFT often gives such a metal moments that the real one lacks, so this one's may not be real."]}, "run_times": {"this_calculation": ["r²SCAN relaxation in a fixed cell, 11 runs (22 atoms, 168 k-points, spin-polarised): from 65 s (2 steps) to 1.9 min (3 steps) on 16 vCPUs, summing to 16 min."]}}